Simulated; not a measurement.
{"formula": "Zr3N4", "space_group": "Pnma", "property": "doping limits", "method": {"name": "r²SCAN supercells of the charged native defects, at one k-point, corrected for their size, and set against HSE06's band edges", "program": "VASP 6.6.1, with our DFT code for the band edges and the permittivity, and pydefect 0.10.1 for the correction", "known_error": "Where two crystals' limits differed by 0.75 eV or more, the one with the lower value had reached the higher measured carrier density in 26 of 26 p-type pairs, mostly against three oxides, and 36 of 47 n-type ones, and in wide gaps the limits can be too hopeful by 0.7 eV or more."}, "notes": ["A limit is the Fermi level at which the first of these native defects costs nothing, and says nothing of whether a dopant dissolves or is shallow.", "The remaining notes are on the crystal's structure and ground state.", "The gap in r²SCAN is typically 20 to 30% too narrow, by our tests."], "values": {"host_band_gap_eV": 1.98, "p_type_limit_above_valence_band_eV": 0.73, "n_type_limit_below_conduction_band_eV": -0.24, "growth_for_these_limits": "the one that needs the least gas"}, "structure": {"cell": {"a": 9.797, "b": 3.282, "c": 10.817}, "sites": [["Zr", "4c", 0.0691, 0.25, 0.1249], ["Zr", "4c", 0.1069, 0.25, 0.5935], ["Zr", "4c", 0.2308, 0.25, 0.8529], ["N", "4c", 0.006, 0.25, 0.7745], ["N", "4c", 0.2624, 0.25, 0.2151], ["N", "4c", 0.3567, 0.25, 0.4819], ["N", "4c", 0.397, 0.25, 0.9723]], "relaxed_in": "r²SCAN", "starting_structure": "a calculated one from the Materials Project"}, "ground_state": {"method": "r²SCAN", "program": "our DFT code", "energy_above_hull_meV_per_atom": 0, "magnetic_order": "none"}, "notes_on_the_results": {"notes": ["The limits are from vacancies of Zr and N; interstitial Zr and N; the antisites N on Zr and Zr on N. Of the sites of N, only three were calculated. Net charges are in brackets, with any spin. With its electrons paired, each is taken at its usual charges, or, if it has none, at growing charges of both signs, up to one that is too great for it, and beyond 4 only as far as its ions' full charges lead. Unpaired electrons are tried where one of those states has a level for them. A listed state needn't be the defect's stable one anywhere in the gap, and at a high charge may include carriers that the host traps beside it. The supercell has 84 atoms, and its images lie 9.8 Å apart. There, at one mean-value k-point, away from Γ, VASP relaxed 117 defect structures with PBEsol, and then, with r²SCAN, each defect's best at each charge that it held. A relaxation stops, often at its first step in the second functional, once it is predicted to gain under 4 meV more in the first or 8 meV in the second, and that gain is counted. One that runs out of steps may have up to 50 meV left. The size correction (after Kumagai and Oba) uses a static permittivity of 46 to 70 by axis.", "Aligned by the mean electrostatic potential, HSE06's valence-band top lies 0.42 eV below r²SCAN's, and its conduction-band bottom 0.15 eV above r²SCAN's, whose gap is 1.41 eV with the supercell's settings. The chemical potentials are bounded by the crystal's competing phases, calculated in our DFT code with r²SCAN at 0 K, and by N₂ at 1000 K and 1 bar, with free energies from CODATA and the NIST-JANAF tables. Any lower form of its own formula is ignored.", "p-type limit: 0.73 eV, counted from the valence-band top into the gap. With the Fermi level there, the N vacancy (3+) costs nothing. This is with chemical potentials, counted from the elements at 0 K, of −3.16 eV for Zr and −0.79 eV for N, in equilibrium with solid Zr₄N₅ from OQMD. By these energies the crystal can't form from N₂ at 1000 K and 1 bar (−1.03 eV for N), so the growth that needs the least of that gas is taken, whether or not it is the best. For p-type doping it is usually the worst. The limit depends on how stable solid Zr₄N₅ really is, for which only a predicted structure was used.", "In that growth, with the Fermi level at the valence-band top, the formation energies, in the order in which the donors would pin it, are −2.19 eV for the N vacancy (3+), −1.01 eV for the N vacancy (2+, spin 1/2), −2.52 eV for Zr on N (7+), −1.57 eV for Zr on N (6+, spin 1/2), −0.50 eV for interstitial Zr (4+), 0.27 eV for Zr on N (5+), 1.01 eV for interstitial Zr (3+, spin 1/2), 0.46 eV for the N vacancy (+), 1.86 eV for Zr on N (4+, spin 1/2), 1.60 eV for interstitial N (3+), 3.06 eV for Zr on N (3+), 2.09 eV for interstitial N (2+, spin 1/2), 5.28 eV for N on Zr (3+), 2.60 eV for interstitial N (+), 8.40 eV for Zr on N (2+, spin 1/2), 5.09 eV for N on Zr (+) and 10.05 eV for Zr on N (+). Where a defect costs more at a greater charge, by these energies it never takes that charge with the Fermi level in the gap. Around the N vacancy (3+), its 4 nearest Zr (at first 2.10 to 2.36 Å away) move about 0.25 Å outwards.", "n-type limit: −0.24 eV, counted from the conduction-band bottom into the gap, and so inside the band. Only with the Fermi level there would the Zr vacancy (4−) cost nothing. By HSE06's edges that is too near the edge to tell whether n-type doping is hindered. This is in the same growth. The limit depends on how stable solid Zr₄N₅ really is, for which only a predicted structure was used.", "In that growth, with the Fermi level at the conduction-band bottom, the formation energies, in the order in which the acceptors would pin it, are 0.97 eV for the Zr vacancy (4−), 2.33 eV for interstitial N (3−), 3.32 eV for interstitial N (2−, spin 1/2), 5.08 eV for N on Zr (3−), 5.36 eV for N on Zr (2−, spin 1/2), 2.73 eV for interstitial N (−) and 6.09 eV for N on Zr (−). Where a defect costs more at a greater charge, by these energies it never takes that charge with the Fermi level in the gap. Around the Zr vacancy (4−), its 6 nearest N (at first 2.08 to 2.36 Å away) move by 0.1 to 0.4 Å outwards.", "The N vacancy (3−), the N vacancy (−), the N vacancy (2−), N on Zr (5−), N on Zr (4−) and Zr on N (−) are left out, since each doesn't hold that charge here, and gives electrons to the conduction band or to distant atoms. Whether a defect holds a charge was tested only in PBEsol or r²SCAN, so a state that is left out might be held with the Fermi level between r²SCAN's band edge and HSE06's. The n-type limit lies beyond r²SCAN's own band edge, so such a state could pin the Fermi level sooner. A hole or an electron in a wide orbital that is made of a band's own states is taken to move with that band's edge from r²SCAN to HSE06. The formation energies above include that change, which is 0.30 eV for Zr on N (+), 0.30 eV for Zr on N (3+), 0.30 eV for Zr on N (2+, spin 1/2) and 0.15 eV for Zr on N (4+, spin 1/2)."]}, "run_times": {"this_property": ["Our DFT code, r²SCAN single point (28 atoms, 32 k-points): 14 s on 4 vCPUs (AMD EPYC).", "Our DFT code, HSE06 single point with band energies (28 atoms, 48 k-points, bands at 1 k-point): 4.0 min on 16 vCPUs (AMD EPYC).", "Our DFT code, r²SCAN single point with band energies (28 atoms, 81 k-points, bands at 4 k-points): 9 s on 16 vCPUs (AMD EPYC).", "Our DFT code, r²SCAN DFPT Γ-point phonons, permittivity and Born charges with their ground state (28 atoms, 84 k-points, further k-points of its own for the field's response): 3.0 min on 16 vCPUs (AMD EPYC).", "pydefect, finite-size charge corrections, 143 runs: 2 to 4 s each on 4 vCPUs (AMD EPYC), summing to 6.3 min.", "Its runs, timed or not, include those on the perfect crystal, and any on an element, but not those behind its hull of competing phases."]}}